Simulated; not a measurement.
{"formula": "C14H18MgO6", "space_group": "P2_1/c", "property": "effective masses", "method": {"name": "r²SCAN+rVV10 without spin–orbit coupling or phonons, as the bare bands' conductivity masses, averaged over each edge's carriers at 300 K", "program": "The DFT code and BoltzTraP2 26.3.1"}, "notes": ["The layers lie in the bc plane.", "A carrier's mass is the harmonic mean over directions.", "The distance to the next band is the least at one k-point, among the states within 0.1 eV of the edge.", "Values are capped at 50 mₑ. A heavier mass is only rough, and the interpolation's noise can make it far too light.", "Coordinates of k are in the reciprocal axes of the conventional cell.", "The remaining notes are on the crystal's structure and ground state.", "The gap in r²SCAN+rVV10 is typically 20 to 30% too narrow, by our tests."], "caution": "Some of these results are doubtful; see the notes after them.", "structure": {"cell": {"a": 7.63, "b": 12.396, "c": 7.253, "beta": 101.64}, "sites": [["Mg", "2a", 0, 0, 0], ["H", "4e", 0.1284, 0.3018, 1.1271], ["H", "4e", 0.3002, 0.12, 0.5553], ["H", "4e", 0.2502, 0.2535, 0.469], ["H", "4e", 0.3098, 0.5938, 0.8124], ["H", "4e", 0.4147, 0.657, 0.6473], ["H", "4e", 0.4518, -0.02, 0.6639], ["H", "4e", 0.4701, 0.6613, 0.1657], ["H", "4e", 0.4173, 0.7209, 0.866], ["H", "4e", 0.4605, 0.0842, 0.1238], ["C", "4e", 0.0659, 0.1315, 0.3457], ["C", "4e", 0.1191, 0.6677, 0.2005], ["C", "4e", 0.1579, 0.7213, 0.6709], ["C", "4e", 0.1936, 0.1785, 0.511], ["C", "4e", 0.2532, 0.5903, 0.2855], ["C", "4e", 0.337, 0.6722, 0.7561], ["C", "4e", 0.4396, 0.5926, 0.2459], ["O", "4e", 0.0393, 0.6572, 0.5922], ["O", "4e", 0.1248, 0.0582, 0.2572], ["O", "4e", 0.2199, 0.5112, 0.3801]], "relaxed_in": "r²SCAN+rVV10", "starting_structure": "a measured one from the Crystallography Open Database"}, "values": {"electron_mass_mₑ": 6.2, "electron_masses_by_direction_mₑ": {"along b": 3.4, "at 9° from a": 7.5, "at 9° from the normal to the ab plane": 20}, "electron_mass_within_layers_mₑ": 5.6, "electron_density_of_states_mass_mₑ": 9.7, "effective_density_of_conduction_states_at_300_K_per_cm3": 7.5e+20, "conduction_bottom_at": "near k = (0.22, 0, 0.2)", "distance_to_the_next_conduction_band_eV": 0.0, "hole_mass_mₑ": 4.3, "hole_masses_by_direction_mₑ": {"along b": 1.9, "at 2° from c": 6.5, "at 2° from the normal to the bc plane": "over 50"}, "hole_mass_within_layers_mₑ": 2.9, "hole_density_of_states_mass_mₑ": 5.7, "effective_density_of_valence_states_at_300_K_per_cm3": 3.4e+20, "valence_top_at": "Γ", "distance_to_the_next_valence_band_eV": 0.02}, "ground_state": {"method": "r²SCAN+rVV10", "program": "dft", "energy_above_hull_meV_per_atom": 167, "magnetic_order": "none"}, "notes_on_the_results": {"notes": ["Holes, whose edge lies at Γ: 1.88 mₑ along b, 6.45 at 2° from c and 100 at 2° from the normal to the bc plane, with a harmonic mean of 4.31. Within the layers the mass runs from 1.88 mₑ along b to 6.45 along c, with a harmonic mean of 2.92. Their density-of-states mass, with all bands and valleys, is 5.67 mₑ. At the edge's own wavevector, the next band lies 0.24 eV lower. Among the states within 0.1 eV of the edge, that vertical distance falls to about 0.02 eV.", "A check of the slopes at some points suggests that the interpolation makes the electrons about 11% too heavy.", "The remaining notes are on the crystal's structure and ground state.", "The crystal's relaxation moved far from the starting structure.", "Its volume ends 14% smaller and its cell's c ends 13% shorter than in the measured structure from which it began. The calculation leaves out thermal and zero-point expansion."], "on_the_method": {"known_error": "We have no test on bands as narrow as its electrons' and holes', whose masses depend strongly on the functional, and whose real carriers often hop as small polarons."}}, "run_times": {"this_property": ["r²SCAN+rVV10 single point with band energies, 7 runs (78 atoms, 20 k-points): from 10 s (bands at 1 k-point) to 2.2 min (bands at 320 k-points) on 16 vCPUs (AMD EPYC), summing to 7.4 min.", "BoltzTraP2, band interpolation and Boltzmann transport (78 atoms, 16 bands, 563 irreducible k-points): 15 s on 4 vCPUs (AMD EPYC).", "Together these used 2.0 vCPU-hours."]}}